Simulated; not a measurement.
{"formula": "Cs2BeO2", "space_group": "P2_1/c", "property": "effective masses", "method": {"name": "r²SCAN without spin–orbit coupling or phonons, as the bare bands' conductivity masses, averaged over each edge's carriers at 300 K", "program": "The DFT code and BoltzTraP2 26.3.1", "known_error": "We have no test on bands as narrow as its holes', whose masses depend strongly on the functional, and whose real carriers often hop as small polarons, while in our tests the electrons' masses of 12 semiconductors were 8% off HSE06's."}, "notes": ["A carrier's mass is the harmonic mean over directions.", "The distance to the next band is the least at one k-point, among the states within 0.1 eV of the edge.", "Coordinates of k are in the reciprocal axes of the conventional cell.", "The remaining notes are on the crystal's structure and ground state.", "The gap in r²SCAN is typically 20 to 30% too narrow, by our tests."], "values": {"electron_mass_mₑ": 0.43, "electron_masses_by_direction_mₑ": {"at 11° from the normal to the bc plane": 0.39, "at 11° from c": 0.44, "along b": 0.45}, "electron_density_of_states_mass_mₑ": 0.42, "effective_density_of_conduction_states_at_300_K_per_cm3": 6.8e+18, "conduction_bottom_at": "Γ", "distance_to_the_next_conduction_band_eV": 0.92, "hole_mass_mₑ": 7.2, "hole_masses_by_direction_mₑ": {"along b": 3.2, "at 14° from the normal to the bc plane": 17, "at 14° from c": 26}, "hole_density_of_states_mass_mₑ": 8.1, "effective_density_of_valence_states_at_300_K_per_cm3": 5.7e+20, "valence_top_at": "zone-boundary point k = (0.5, 0, 0)", "distance_to_the_next_valence_band_eV": 0.0}, "structure": {"cell": {"a": 8.245, "b": 6.071, "c": 11.909, "beta": 131.8}, "sites": [["Cs", "4e", 0.1182, 0.0432, 0.2242], ["Cs", "4e", 0.3037, 0.5897, 0.1213], ["Be", "4e", 0.4091, 0.0554, 0.0239], ["O", "4e", 0.2778, 0.1224, 0.0641], ["O", "4e", 0.3368, 0.5828, 0.3833]], "relaxed_in": "r²SCAN", "starting_structure": "a calculated one from the Materials Project"}, "ground_state": {"method": "r²SCAN", "program": "dft", "energy_above_hull_meV_per_atom": 0, "magnetic_order": "none"}, "run_times": {"this_property": ["r²SCAN single point with band energies, 6 runs (20 atoms, 24 k-points): from 9 s (bands at 39 k-points) to 37 s (bands at 320 k-points) on 16 vCPUs (Intel Xeon), summing to 1.9 min.", "BoltzTraP2, band interpolation and Boltzmann transport (20 atoms, 7 bands, 400 irreducible k-points): 11 s on 4 vCPUs (Intel Xeon).", "Together these used 32 vCPU-minutes."]}}